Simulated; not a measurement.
{"formula": "TlCuZrTe2Se", "space_group": "Cmcm", "property": "electric field gradients and quadrupole couplings", "method": {"name": "r²SCAN+rVV10", "program": "dft", "known_error": "In our tests on 74 crystals, 83 quadrupole couplings of various elements lay typically 10% from the measured ones, and within 25% four times in five, though small ones can be far off."}, "notes": ["The gradients are for atoms at rest. Vzz is the tensor's principal value of largest size. A coupling is the size of eQVzz/h, for the isotope's tabulated quadrupole moment Q (Stone, IAEA, INDC(NDS)-0833, 2021).", "Spin–orbit coupling is left out, which can move the gradients at and beside Tl and Te. In our tests it moved some heavy elements' by next to nothing, and Bi's in Bi₂Se₃ by over half.", "We haven't compared a gradient at Tl with measurement, so the known error doesn't cover it.", "The remaining notes are on the crystal's structure and ground state.", "r²SCAN+rVV10 puts Cu's and Ag's filled d levels too high, so such a compound's gap is typically 0.6 to 1.1 eV too narrow, and can close."], "structure": {"cell": {"a": 4.006, "b": 15.09, "c": 10.346}, "sites": [["Tl", "4c", 0, 0.2652, 0.25], ["Cu", "4c", 0, 0.532, 0.25], ["Zr", "4a", 0, 0, 0], ["Te", "8f", 0, 0.3643, 0.552], ["Se", "4c", 0, 0.9397, 0.25]], "relaxed_in": "r²SCAN+rVV10", "starting_structure": "a calculated one from the Open Quantum Materials Database"}, "values": {"sites": {"Tl": {"Vzz_1e21_V_per_m2": -4.89, "asymmetry": 0.16}, "Cu": {"Vzz_1e21_V_per_m2": 1.97, "asymmetry": 0.63, "Vzz_axis": "along c", "isotope": "63Cu", "quadrupole_coupling_size_MHz": 10.5, "highest_NQR_line_MHz": 5.58}, "Zr": {"Vzz_1e21_V_per_m2": -3.13, "asymmetry": 0.06, "isotope": "91Zr", "quadrupole_coupling_size_MHz": 13.3, "highest_NQR_line_MHz": 4.0}, "Te": {"Vzz_1e21_V_per_m2": 8.23, "asymmetry": 0.06}, "Se": {"Vzz_1e21_V_per_m2": 4.73, "asymmetry": 0.56}}}, "ground_state": {"method": "r²SCAN+rVV10", "program": "dft", "energy_above_hull_meV_per_atom": 0, "magnetic_order": "none"}, "notes_on_the_results": {"notes": ["By Löwdin's projections, Cu's d orbitals hold 9.77 electrons, and dxy + dx²−y² − (dxz + dyz)/2 − dz² is +0.04, with z along the axis of Vzz. These counts move charge from anions to cations, so they compare only between sites with like neighbours, and to about 0.03 electron. A positive imbalance makes Vzz more positive, but uneven p orbitals, which aren't counted, often outweigh it."]}, "run_times": {"this_property": ["r²SCAN+rVV10 single point with electric field gradients, 2 runs (12 atoms): 9 s (288 k-points) and 41 s (648 k-points) on 16 vCPUs.", "r²SCAN+rVV10 single point (12 atoms, 288 k-points): 12 s on 16 vCPUs (AMD EPYC).", "Together these used 17 vCPU-minutes."]}}